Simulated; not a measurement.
{"formula": "K2NbF7", "space_group": "P2_1/c", "property": "lattice thermal conductivity", "of": {"temperature_K": 300}, "method": {"name": "the phonons' Boltzmann equation with three-phonon, four-phonon and isotope scattering, and wave-like tunnelling between branches, on forces from r²SCAN", "program": "The DFT code, phono3py 4.13 and FourPhonon 1.3, with our own scripts for the force constants", "known_error": "In our tests near 300 K, some in PBEsol, crystals that were too anharmonic for this method or had imaginary modes came out at 0.3 to 4 times the measured value."}, "notes": ["An element's sites are numbered in the order in which the structure lists them.", "Wavevectors q are in the reciprocal axes of the conventional cell.", "The remaining notes are on the crystal's structure and ground state.", "The gap of a halide in r²SCAN is typically 25 to 35% too narrow, by our tests."], "caution": "Some of these results are doubtful; see the notes after them.", "values": {"conductivity_W_per_m_K": null}, "structure": {"cell": {"a": 5.774, "b": 12.659, "c": 8.507, "beta": 90.07}, "sites": [["K", "4e", 0.237, 0.2173, 0.4451], ["K", "4e", 0.2378, 0.5599, 0.3204], ["Nb", "4e", 0.2735, 0.6289, 0.7799], ["F", "4e", 0.0433, 0.6075, 0.6111], ["F", "4e", 0.0439, 0.7442, 0.8018], ["F", "4e", 0.1934, 0.6253, 0.0009], ["F", "4e", 0.2077, 0.0216, 0.2914], ["F", "4e", 0.4348, 0.0767, 0.6303], ["F", "4e", 0.4641, 0.7424, 0.2933], ["F", "4e", 0.4662, 0.6099, 0.5914]], "relaxed_in": "r²SCAN", "starting_structure": "a calculated one from the Materials Project"}, "ground_state": {"method": "r²SCAN", "program": "dft", "energy_above_hull_meV_per_atom": 0, "magnetic_order": "none"}, "notes_on_the_results": {"notes": ["The conductivity isn't settled, since at 300 K the calculated widths of its phonons are on average 16.6% of their frequencies, counting none as over 100%, and we trust this perturbation theory only up to 8%. Without four-phonon scattering, whose calculated rates are unsure once they are so high, the mean width would be 6.4%. The fitted force constants give no imaginary phonon.", "The solution itself came to 0.53 W/(m K), as a mean over directions. That and the figures below may be far off, and count as no values. In our tests, crystals that were too anharmonic mostly came out at 0.4 to 0.9 times their measured conductivities, but CuI at 4 times. The force constants were fitted to the forces in 70 randomly displaced supercells, with Born charges found by perturbation theory with r²SCAN.", "By direction, the solution came to 0.50 W/(m K) along a, 0.54 along b and 0.54 along c.", "The heat capacity is 2.25 MJ/(m³ K). In displacements as large as classical thermal motion's, the cubic forces are 18% of the harmonic ones. The strongest bonds set that figure, which says little of a loosely held atom. Over all the modes, most of which carry little heat, the phonons' widths are on average 16.6% of their frequencies, and would be 6.4% without four-phonon scattering. Four-phonon collisions make 33% of the scattering of those that carry the heat.", "Half of the heat is carried by phonons below 28 cm⁻¹, and nine tenths below 457, in a spectrum that reaches 632. Half is carried by free paths of over 4.8 nm, in modes that hold 0.28% of the heat capacity. Half is carried by phonons that are faster than 1.8 km/s, and half by those that live longer than 2.4 ps. These medians follow whichever modes still carry the heat, so more scattering can raise them.", "By frequency, in steps of 100 cm⁻¹ from zero, the shares of the heat are 80, 6, 1, 2, 2 and 8%, with 1% above 600. By branch, counted from the lowest at each wavevector, the first 6 carry 34, 11, 19, 2, 2 and 1%, and the other 114 together 32%.", "These are the 8 modes with the largest shares of the heat on this mesh of 105 wavevectors, each with its number of equivalent wavevectors, its frequency, speed and lifetime, and their joint share: branch 1 at q = (0, 1/3, 0), ×2, 19 cm⁻¹, 2.1 km/s, 9.6 ps, 7.5%; branch 3 at q = (0, 0, 1/5), ×2, 28 cm⁻¹, 3.3 km/s, 4.7 ps, 7.3%; branch 1 at q = (0, 0, 1/5), ×2, 16 cm⁻¹, 2.1 km/s, 10 ps, 6.1%; branch 3 at q = (1/7, 0, 0), ×2, 28 cm⁻¹, 3.3 km/s, 3.5 ps, 5.7%; branch 1 at q = (1/7, 1/3, 0), ×4, 22 cm⁻¹, 1.8 km/s, 4.7 ps, 4.1%; branch 2 at q = (0, 0, 1/5), ×2, 18 cm⁻¹, 2.3 km/s, 4.5 ps, 3.4%; branch 1 at q = (0, 1/3, 1/5), ×4, 24 cm⁻¹, 1.9 km/s, 3.3 ps, 3.3%; branch 1 at q = (1/7, 0, 0), ×2, 18 cm⁻¹, 2.1 km/s, 4.5 ps, 3.2%. The modes nearest Γ also stand for the longer waves that the mesh misses, so their shares, and those of the lowest frequencies, depend on the mesh. The four-phonon rates are sampled at random, so the lifetime and share of a mode that is scattered mostly that way can be far off.", "It would be 32% higher without four-phonon scattering, the same with one isotope of each element, and the same by relaxation times. Tunnelling between modes gives 71% of it, or 0.38 W/(m K), which is left out of the shares of the heat above. Our own correction for the longest sound waves, which phono3py's mesh samples poorly, gives 6% of the conductivity. In grains of 100 nm, whose walls scatter every phonon, it is 0.52 W/(m K), or 98% as much. That includes 0.38 W/(m K) of tunnelling, which was calculated again with the walls' scattering added to the modes' widths. Of the heat in those grains, tunnelling aside, half is carried below 30 cm⁻¹ and nine tenths below 495, and the lowest three branches carry 60%. With tunnelling, the conductivity within such a grain is 0.50 W/(m K) along a, 0.53 along b and 0.52 along c. Tunnelling isn't calculated again for the mean values without four-phonon scattering and with one isotope of each element, but is held at 0.38 W/(m K).", "By the fitted force constants, the lowest optical mode at Γ is 42 cm⁻¹, with 81% of its kinetic energy on F (41% on F3 and 32% on F4) and 16% on Nb; and the lowest mode of the waves that double the cell, at q = (1/2, 0, 0), is 25 cm⁻¹, with 85% of its kinetic energy on F (44% on F3 and 30% on F4) and 12% on K. Under 40 cm⁻¹ the fit can be off by tens of cm⁻¹, and can hide a weak instability. A mode can be low because its atoms are heavy, so these shares needn't show which atom is held most loosely.", "At 300 K its phonons are strongly damped. Heat then also shifts their frequencies, which is left out, and can change the value by a third or more.", "A separate calculation of its harmonic spectrum, by frozen waves, found no imaginary mode at its own wavevectors."]}, "run_times": {"this_property": ["Drawing of randomly displaced supercells: 6 s on 4 vCPUs (Intel Xeon).", "r²SCAN single point, 74 runs: from 12 s (120 atoms, 3 k-points) to 95 s (200 atoms, 3 k-points) on 16 vCPUs (Intel Xeon), summing to 42 min.", "r²SCAN DFPT permittivity and Born charges with their ground state (40 atoms, 16 k-points, further k-points of its own for the field's response): 38 s on 16 vCPUs (Intel Xeon).", "phono3py and FourPhonon, phonon Boltzmann transport with three-phonon scattering and randomly sampled four-phonon processes, after a fit of force constants to given forces (40 atoms, 105 three-phonon q-points): 15 min on 16 vCPUs (AMD EPYC).", "Together these used 15 vCPU-hours."]}}